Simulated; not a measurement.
{"material": "amorphous SiO₂/largely crystalline HfO₂ with an oxide layer of 75% P and 25% Li", "family": "dipole layers between amorphous silica and largely crystalline hafnia", "design": {"dopant": "Li", "codopant": "P", "share": 75}, "added_cations_1e14_per_cm2": {"Li": 1.81, "P": 5.44}, "method": "Learned potentials made this structure. NEP89 quenched the two films, and PET-MAD relaxed them, and then, with every mass set to 25 u, melted the middle of the stack at 5000 K, held it at 3200 K for 4.5 ps, cooled it to 1400 K in 9 ps and then to 100 K, and relaxed it. r²SCAN at 500 eV (PAW, Γ point, dipole correction) then relaxed it for up to 12 steps, towards 0.12 eV/Å. Atoms tagged 0 stayed where the potentials put them, and those tagged 2 moved as one body. The undoped stacks' and crystalline oxides' values were calculated beforehand in the DFT code, with the same PAW files. A threshold shift is the vacuum step of a blank, which is the same stack with a layer of HfO₂, less this stack's. In trials with P alone, no chain of bonds joined the silica to the hafnia in 3 of 16 cells. The shift of such a cell is that of two separate faces with the oxide between them, and not of a bonded gate stack.", "check_against_measurements": "This method missed its check: for six elements, differences between mean shifts were 0.32 V off, where 0.25 was allowed and predicting no change gives 0.44. That supports a large change's direction, and not its size. The other quantities are unchecked. No measured shift was compared for Li. No measured shift was compared for P.", "limits": "There is no silicon channel, gate metal or fixed charge, and the layer was put at the interface by hand. The potentials have no explicit long-range electrostatics. PET-MAD's energies favour large dipoles more than r²SCAN's do, so it probably exaggerates differences between layers. The slab's free faces can set its gap. The melt's height is fixed by an assumed volume for each oxide, which the added thickness mostly repeats.", "note": "This is one small glass. Its step scatters from glass to glass by 0.6 to 1.2 V, depending on the layer, so only the mean of many is a prediction. A state's shares are as the DFT code divides it among the atoms, and another division would give other shares.", "zero_of_the_shifts": "The blank only adds HfO₂ to HfO₂, which should shift nothing, yet its vacuum step lies 0.26 ± 0.05 V from that of the stack with no layer, for an unknown cause. So the zero of these shifts is unsure by about that much, and those from the blank were mostly more negative than the measured ones.", "threshold_shift_of_all_cells_V": {"mean": -0.681, "standard_error": 0.123, "cells": 127, "mean_from_the_stack_with_no_layer": -0.417}, "r2SCAN": {"vacuum_step_hafnia_less_silica_eV": -0.486, "slab_gap_eV": 4.234, "highest_filled_state_shares": {"O": 0.94, "Si": 0.0, "Hf": 0.0, "Li": 0.01, "P": 0.04}, "lowest_empty_state_shares": {"O": 0.4, "Si": 0.0, "Hf": 0.6, "Li": 0.0, "P": 0.0}, "threshold_shift_V": -0.853, "largest_force_left_eV_per_angstrom": 0.038, "dopants": {"Li": {"effective_coordination_number": 2.81, "oxygen_bond_angstrom": 1.885, "share_of_its_oxygens_on_Si": 0.0, "share_of_its_oxygens_on_Hf": 0.0}, "P": {"effective_coordination_number": 3.86, "oxygen_bond_angstrom": 1.536, "share_of_its_oxygens_on_Si": 0.23, "share_of_its_oxygens_on_Hf": 0.45}}, "Si_O_Si_bridges": 45, "oxygens_on_one_Si": 6, "O_O_bonds": 0}, "structure_from_the_learned_potentials": {"cell_angstrom": [10.5, 10.5, 30.0], "elements": "O Si O O O O Si O O O Si O O O Si O O Si O Si O Si O O O Si O Si Si O Si Si O O O O Si O O O O O Si O O O O O Si Si Si Si O O O O O O O O Si O O Si Si Si O O Si O Si O Hf O O O Hf Hf Hf O O O Hf Hf O O O Hf Hf O O Hf O O O O Hf O O Hf Hf Hf O O O O O O Hf O Hf O O O O O Hf O Hf Hf O Hf O Hf O O O O O O Hf O Hf O O O O O Hf Hf O O O O Li O O O P O O O O O O O P O P P O O P P Li O O O", "tags": "101011110110010110111010100010111101110000100001001010100100000101101100222222211122122112121111122112221122211121212121212121212211221212111211111111111111111111111111", "positions_angstrom": [[6.934, 2.226, 13.849], [9.276, 6.598, 9.006], [1.303, 9.704, 11.421], [2.996, 5.014, 5.289], [7.059, 1.941, 11.302], [9.311, 8.379, 12.379], [10.155, 4.307, 13.342], [9.922, 0.376, 12.844], [1.563, 6.036, 7.02], [9.121, 6.386, 10.616], [0.87, 0.612, 12.164], [9.256, 2.443, 7.573], [2.486, 1.594, 9.013], [7.358, 10.21, 13.199], [8.118, 1.306, 7.462], [8.376, 10.229, 10.803], [3.762, 5.219, 12.247], [5.619, 5.34, 8.56], [3.767, 0.646, 11.466], [4.224, 9.866, 10.599], [8.946, 3.485, 12.578], [3.418, 9.474, 7.543], [3.635, 2.825, 12.988], [8.483, 7.932, 8.488], [4.8, 0.587, 13.903], [4.455, 5.193, 5.992], [5.246, 6.572, 5.629], [1.819, 4.564, 6.356], [6.473, 0.697, 14.151], [4.248, 5.209, 7.65], [3.596, 1.222, 12.968], [1.545, 2.623, 9.856], [1.222, 4.055, 12.899], [3.467, 8.511, 11.311], [0.328, 7.123, 8.952], [5.844, 6.752, 12.475], [8.712, 9.875, 12.36], [2.498, 3.629, 10.684], [0.644, 3.569, 8.86], [4.739, 2.2, 7.706], [10.146, 8.079, 6.578], [4.772, 8.794, 6.967], [9.956, 6.993, 11.894], [6.522, 4.073, 8.041], [7.016, 1.912, 6.428], [3.622, 9.763, 9.146], [6.17, 6.789, 8.088], [5.83, 10.102, 10.466], [5.922, 2.996, 6.95], [5.887, 7.631, 6.714], [7.112, 0.635, 10.344], [8.675, 8.676, 7.062], [2.02, 0.881, 13.301], [8.685, 10.321, 7.111], [0.754, 1.722, 10.978], [0.257, 4.085, 6.253], [2.465, 3.141, 6.878], [9.921, 5.883, 13.06], [2.119, 8.528, 7.396], [7.323, 1.287, 8.877], [10.026, 3.853, 7.707], [3.101, 0.407, 6.81], [5.366, 3.873, 5.69], [5.329, 5.378, 11.779], [0.922, 7.451, 7.459], [7.37, 3.004, 12.49], [6.361, 4.233, 12.258], [9.201, 5.213, 8.107], [2.725, 3.966, 12.252], [5.396, 5.4, 10.151], [3.167, 1.871, 7.558], [7.318, 8.254, 6.224], [9.699, 2.414, 23.182], [8.344, 9.418, 24.642], [3.093, 5.914, 24.652], [8.343, 5.914, 24.643], [9.712, 5.913, 23.175], [7.042, 4.162, 24.281], [9.711, 9.416, 23.173], [5.148, 6.365, 17.147], [9.408, 9.534, 20.938], [4.16, 0.278, 19.031], [1.797, 7.664, 24.282], [7.048, 7.665, 24.273], [4.236, 5.9, 20.971], [8.285, 0.678, 22.692], [5.894, 2.416, 24.71], [0.03, 2.457, 19.153], [8.193, 7.667, 20.58], [3.035, 4.157, 22.701], [8.422, 2.927, 16.564], [1.789, 0.666, 24.289], [9.723, 7.669, 19.206], [6.942, 0.096, 18.771], [5.84, 2.215, 17.842], [4.28, 7.76, 19.209], [5.501, 9.39, 19.514], [0.641, 2.414, 24.711], [5.564, 4.162, 22.897], [0.231, 9.62, 19.326], [3.045, 4.25, 20.544], [4.459, 5.915, 23.179], [0.316, 4.162, 22.899], [5.904, 5.92, 24.702], [5.145, 4.018, 16.432], [9.553, 2.292, 21.022], [3.048, 7.667, 22.697], [5.563, 0.668, 22.897], [4.447, 2.416, 23.188], [9.323, 4.137, 19.189], [2.978, 0.562, 20.532], [1.439, 3.784, 19.553], [5.905, 9.413, 24.703], [6.83, 7.759, 19.033], [5.574, 7.666, 22.885], [4.193, 9.415, 21.142], [7.042, 0.667, 24.28], [6.935, 5.88, 20.709], [4.459, 9.416, 23.181], [7.529, 1.242, 17.292], [3.085, 2.417, 24.67], [2.788, 7.768, 20.574], [8.286, 4.156, 22.693], [7.982, 4.134, 20.632], [0.652, 5.918, 24.706], [6.89, 9.45, 21.009], [3.093, 9.418, 24.653], [1.312, 0.92, 19.418], [0.315, 0.669, 22.898], [3.034, 0.678, 22.702], [5.56, 6.223, 19.227], [1.102, 7.271, 11.542], [1.79, 4.162, 24.288], [8.336, 2.416, 24.661], [2.185, 8.436, 13.48], [0.326, 7.665, 22.888], [3.755, 2.429, 21.014], [8.299, 7.667, 22.688], [7.982, 0.686, 20.57], [0.06, 5.829, 19.006], [1.976, 8.592, 18.744], [0.651, 9.412, 24.704], [1.115, 6.737, 17.425], [9.463, 5.914, 21.024], [3.835, 9.322, 15.176], [6.682, 4.5, 18.475], [1.719, 6.128, 20.214], [6.794, 0.386, 15.697], [6.037, 7.169, 14.025], [7.398, 7.62, 14.282], [9.688, 5.166, 16.998], [0.315, 9.2, 17.236], [10.05, 3.858, 14.899], [2.563, 8.446, 16.234], [4.832, 7.984, 14.42], [1.602, 9.396, 20.922], [9.731, 3.775, 16.437], [9.237, 0.83, 18.721], [2.04, 8.446, 12.012], [5.512, 3.673, 17.928], [0.287, 2.895, 17.127], [3.381, 5.548, 15.449], [1.51, 8.211, 17.268], [4.766, 5.522, 15.949], [2.87, 7.206, 14.77], [4.331, 4.157, 18.823], [5.82, 5.707, 14.784], [6.988, 2.42, 20.552]]}, "structure_after_r2SCAN": {"cell_angstrom": [10.5, 10.5, 30.0], "elements": "O Si O O O O Si O O O Si O O O Si O O Si O Si O Si O O O Si O Si Si O Si Si O O O O Si O O O O O Si O O O O O Si Si Si Si O O O O O O O O Si O O Si Si Si O O Si O Si O Hf O O O Hf Hf Hf O O O Hf Hf O O O Hf Hf O O Hf O O O O Hf O O Hf Hf Hf O O O O O O Hf O Hf O O O O O Hf O Hf Hf O Hf O Hf O O O O O O Hf O Hf O O O O O Hf Hf O O O O Li O O O P O O O O O O O P O P P O O P P Li O O O", "tags": "101011110110010110111010100010111101110000100001001010100100000101101100222222211122122112121111122112221122211121212121212121212211221212111211111111111111111111111111", "positions_angstrom": [[6.925, 2.291, 13.807], [9.276, 6.598, 9.006], [1.273, 9.762, 11.369], [2.996, 5.014, 5.289], [7.01, 2.003, 11.266], [9.289, 8.432, 12.356], [10.121, 4.36, 13.267], [9.912, 0.422, 12.841], [1.563, 6.036, 7.02], [9.11, 6.409, 10.61], [0.852, 0.653, 12.153], [9.256, 2.443, 7.573], [2.486, 1.594, 9.013], [7.334, 10.282, 13.158], [8.118, 1.306, 7.462], [8.382, 10.294, 10.793], [3.724, 5.288, 12.206], [5.619, 5.34, 8.56], [3.752, 0.708, 11.43], [4.212, 9.902, 10.603], [8.913, 3.558, 12.48], [3.418, 9.474, 7.543], [3.598, 2.89, 12.958], [8.483, 7.932, 8.488], [4.786, 0.661, 13.858], [4.455, 5.193, 5.992], [5.246, 6.572, 5.629], [1.819, 4.564, 6.356], [6.455, 0.766, 14.114], [4.248, 5.209, 7.65], [3.58, 1.289, 12.933], [1.553, 2.636, 9.852], [1.181, 4.11, 12.804], [3.435, 8.562, 11.315], [0.328, 7.123, 8.952], [5.8, 6.84, 12.395], [8.698, 9.929, 12.352], [2.523, 3.651, 10.642], [0.644, 3.569, 8.86], [4.739, 2.2, 7.706], [10.146, 8.079, 6.578], [4.772, 8.794, 6.967], [9.934, 7.047, 11.882], [6.522, 4.073, 8.041], [7.016, 1.912, 6.428], [3.622, 9.763, 9.146], [6.17, 6.789, 8.088], [5.82, 10.13, 10.477], [5.922, 2.996, 6.95], [5.887, 7.631, 6.714], [7.094, 0.671, 10.353], [8.675, 8.676, 7.062], [2.014, 0.92, 13.272], [8.685, 10.321, 7.111], [0.74, 1.769, 10.973], [0.257, 4.085, 6.253], [2.465, 3.141, 6.878], [9.897, 5.945, 13.047], [2.119, 8.528, 7.396], [7.323, 1.287, 8.877], [10.026, 3.853, 7.707], [3.101, 0.407, 6.81], [5.366, 3.873, 5.69], [5.294, 5.437, 11.762], [0.922, 7.451, 7.459], [7.34, 3.071, 12.448], [6.325, 4.298, 12.246], [9.201, 5.213, 8.107], [2.701, 4.028, 12.21], [5.37, 5.417, 10.134], [3.167, 1.871, 7.558], [7.318, 8.254, 6.224], [9.59, 2.579, 23.061], [8.235, 9.582, 24.522], [2.984, 6.078, 24.532], [8.235, 6.078, 24.523], [9.603, 6.077, 23.054], [6.934, 4.326, 24.161], [9.603, 9.58, 23.053], [4.988, 6.478, 17.026], [9.311, 9.705, 20.815], [4.071, 0.439, 18.913], [1.688, 7.828, 24.162], [6.94, 7.829, 24.153], [4.15, 6.039, 20.833], [8.177, 0.842, 22.571], [5.785, 2.581, 24.59], [-0.057, 2.621, 19.062], [8.101, 7.821, 20.454], [2.927, 4.321, 22.58], [8.323, 3.08, 16.454], [1.68, 0.83, 24.169], [9.654, 7.822, 19.122], [6.859, 0.241, 18.674], [5.752, 2.346, 17.716], [4.197, 7.915, 19.092], [5.405, 9.546, 19.403], [0.533, 2.579, 24.591], [5.456, 4.326, 22.777], [0.144, 9.776, 19.221], [2.932, 4.425, 20.419], [4.351, 6.079, 23.059], [0.207, 4.326, 22.778], [5.795, 6.084, 24.581], [5.03, 4.127, 16.313], [9.451, 2.474, 20.908], [2.939, 7.831, 22.577], [5.454, 0.833, 22.777], [4.338, 2.58, 23.068], [9.211, 4.291, 19.05], [2.888, 0.73, 20.41], [1.319, 4.018, 19.381], [5.796, 9.577, 24.583], [6.743, 7.914, 18.905], [5.466, 7.83, 22.765], [4.093, 9.578, 21.02], [6.933, 0.832, 24.16], [6.844, 6.036, 20.579], [4.35, 9.58, 23.061], [7.465, 1.387, 17.219], [2.976, 2.582, 24.55], [2.699, 7.94, 20.461], [8.177, 4.32, 22.572], [7.89, 4.289, 20.514], [0.543, 6.082, 24.585], [6.785, 9.601, 20.904], [2.984, 9.582, 24.533], [1.217, 1.095, 19.329], [0.207, 0.833, 22.778], [2.926, 0.842, 22.582], [5.474, 6.381, 19.101], [1.076, 7.326, 11.513], [1.682, 4.326, 24.168], [8.227, 2.581, 24.54], [2.103, 8.53, 13.454], [0.217, 7.829, 22.768], [3.615, 2.599, 20.893], [8.19, 7.831, 22.568], [7.881, 0.836, 20.467], [-0.004, 5.959, 18.91], [1.912, 8.767, 18.639], [0.543, 9.576, 24.584], [1.056, 6.885, 17.353], [9.366, 6.054, 20.902], [3.736, 9.431, 15.057], [6.559, 4.643, 18.345], [1.622, 6.302, 20.154], [6.77, 0.45, 15.654], [5.959, 7.273, 13.948], [7.319, 7.726, 14.213], [9.674, 5.278, 16.849], [0.235, 9.338, 17.134], [10.012, 3.885, 14.802], [2.487, 8.583, 16.146], [4.751, 8.092, 14.313], [1.498, 9.555, 20.811], [9.663, 3.871, 16.338], [9.148, 1.001, 18.611], [1.997, 8.511, 11.986], [5.398, 3.798, 17.815], [0.189, 2.965, 17.028], [3.276, 5.623, 15.293], [1.435, 8.361, 17.183], [4.648, 5.618, 15.83], [2.743, 7.305, 14.745], [4.208, 4.258, 18.695], [5.728, 5.817, 14.69], [6.894, 2.572, 20.414]]}, "run_times": ["melt and quench of 2 cells with the learned potential PET-MAD, 64 runs (168 atoms): 2,181 to 4,657 s each on 4 vCPUs (AMD EPYC, Intel Xeon).", "r²SCAN relaxation, 128 runs (168 atoms): 106 to 568 s each on 16 vCPUs (AMD EPYC, Intel Xeon).", "HSE06 single point, 4 runs (168 atoms): 390 to 736 s each on 16 vCPUs (AMD EPYC, Intel Xeon)."]}